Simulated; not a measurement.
{"formula": "PbCd2Cl6", "space_group": "P-31m", "property": "spin–orbit splittings at the band edges", "method": {"name": "r²SCAN with spin–orbit coupling", "program": "dft", "known_error": "In our tests on 11 semiconductors with no atom heavier than tellurium, r²SCAN's split-off energies were typically 5% under the measured ones (in Carrier and Wei, arXiv:cond-mat/0403409), while its gaps are usually too narrow, and its spin splittings have had only one test against measurement (Sakano et al., arXiv:1205.3005)."}, "notes": ["The bands, and so the gap, were made self-consistent with spin–orbit coupling, with no atom moved.", "The crystal has an inversion, which with time reversal keeps every level twofold, so no band's spins are split.", "Coordinates of k are in the reciprocal axes of the conventional cell.", "The remaining notes are on the crystal's structure and ground state.", "Without spin–orbit coupling, the gap in r²SCAN+rVV10 of a halide of Tl or Pb is typically about 10% too narrow.", "With spin–orbit coupling a gap in r²SCAN+rVV10 is usually too narrow, so it needn't be nearer the real one than the gap without."], "values": {"r²SCAN_gap_without_the_coupling_eV": 3.93, "r²SCAN_gap_with_the_coupling_eV": 3.33, "valence_top_at": "near k = (0.33, 0.33, 0.19)", "conduction_bottom_at": "near k = (0.33, 0.33, 0.25)", "valence_spin_splitting_meV": 0, "valence_spin_splitting_coefficient_α_eV_Å": 0, "conduction_spin_splitting_meV": 0, "conduction_spin_splitting_coefficient_α_eV_Å": 0}, "structure": {"cell": {"a": 6.725, "c": 6.178}, "sites": [["Pb", "1a", 0, 0, 0], ["Cd", "2d", "1/3", "2/3", 0.5], ["Cl", "6k", 0.3577, 0, 0.26]], "relaxed_in": "r²SCAN+rVV10", "starting_structure": "a calculated one from the Alexandria database"}, "ground_state": {"method": "r²SCAN+rVV10", "program": "dft", "energy_above_hull_meV_per_atom": 25, "magnetic_order": "none"}, "notes_on_the_results": {"notes": ["Without the coupling, neither edge is a threefold level that lies clear of the other bands, so no split-off energy is given."]}, "run_times": {"this_property": ["r²SCAN single point, 2 runs (9 atoms): 8 s (4×4×4 k-mesh) and 11 s (192 k-points) on 4 vCPUs (Intel Xeon).", "r²SCAN single point with band energies, 4 runs (9 atoms, 4×4×4 k-mesh): from 9 s (bands at 22 k-points) to 15 s (bands at 50 k-points) on 4 vCPUs (Intel Xeon), summing to 50 s.", "r²SCAN+SOC single point with band energies (9 atoms, 4×4×4 k-mesh, with a search for the band edges over many further k-points): 10 s on 16 vCPUs (Intel Xeon).", "Together these used 7.3 vCPU-minutes."]}}